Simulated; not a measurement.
{"material": "amorphous SiO₂/largely crystalline HfO₂ with an oxide layer of Yb", "family": "dipole layers between amorphous silica and largely crystalline hafnia", "design": {"dopant": "Yb", "codopant": null, "share": 50}, "added_cations_1e14_per_cm2": {"Yb": 7.26}, "method": "Learned potentials made this structure. NEP89 quenched the two films, and PET-MAD relaxed them, and then, with every mass set to 25 u, melted the middle of the stack at 5000 K, held it at 3200 K for 4.5 ps, cooled it to 1400 K in 9 ps and then to 100 K, and relaxed it. r²SCAN in VASP at 420 eV (PAW, Γ point, dipole correction) then relaxed it for up to 12 steps, towards 0.12 eV/Å. Atoms tagged 0 stayed where the potentials put them, and those tagged 2 moved as one body. A threshold shift is the vacuum step of a blank, which is the same stack with a layer of HfO₂, less this stack's. The learned potential is poor for open 4f shells, so it melted Lu in place of Yb, and only the DFT relaxation tells the two apart. There Yb is trivalent, with its 4f electrons held in the core, so their levels are left out of the gap. Our DFT code has no PAW file of Eu, Gd or Yb with 4f in the core, so VASP calculated these cells. The undoped ones are our DFT code's.", "check_against_measurements": "This method missed its check: for six elements, differences between mean shifts were 0.32 V off, where 0.25 was allowed and predicting no change gives 0.44. That supports a large change's direction, and not its size. The other quantities are unchecked. No measured shift was compared for Yb.", "limits": "There is no silicon channel, gate metal or fixed charge, and the layer was put at the interface by hand. The potentials have no explicit long-range electrostatics. PET-MAD's energies favour large dipoles more than r²SCAN's do, so it probably exaggerates differences between layers. The slab's free faces can set its gap. The melt's height is fixed by an assumed volume for each oxide, which the added thickness mostly repeats.", "note": "This is one small glass. Its step scatters from glass to glass by 0.6 to 1.2 V, depending on the layer, so only the mean of many is a prediction. A state's shares are of its weight inside VASP's PAW spheres, and another division would give other shares.", "zero_of_the_shifts": "The blank only adds HfO₂ to HfO₂, which should shift nothing, yet its vacuum step lies 0.26 ± 0.05 V from that of the stack with no layer, for an unknown cause. So the zero of these shifts is unsure by about that much, and those from the blank were mostly more negative than the measured ones.", "threshold_shift_of_all_cells_V": {"mean": -0.272, "standard_error": 0.088, "cells": 127, "mean_from_the_stack_with_no_layer": -0.004}, "r2SCAN": {"vacuum_step_hafnia_less_silica_eV": -1.824, "slab_gap_eV": 4.187, "highest_filled_state_shares": {"O": 0.93, "Si": 0.0, "Hf": 0.01, "Yb": 0.07}, "lowest_empty_state_shares": {"O": 0.15, "Si": 0.0, "Hf": 0.83, "Yb": 0.02}, "threshold_shift_V": 0.047, "largest_force_left_eV_per_angstrom": 0.106, "dopants": {"Yb": {"effective_coordination_number": 5.02, "oxygen_bond_angstrom": 2.193, "share_of_its_oxygens_on_Si": 0.64, "share_of_its_oxygens_on_Hf": 0.61}}, "Si_O_Si_bridges": 37, "oxygens_on_one_Si": 23, "O_O_bonds": 0}, "structure_from_the_learned_potentials": {"cell_angstrom": [10.5, 10.5, 30.0], "elements": "O O Si O Si Si Si O O O O Si O O O O O O O Si O Si O Si O Si Si O O Si O Si O O O O O Si O O Si O Si Si O O Si O O O O Si Si O O O Si O Si O O O O O O O O Si O Si Si O O O O O Hf O O Hf Hf Hf O O Hf O O O O O Hf O O Hf Hf Hf Hf O O O O O Hf O Hf O O O Hf O O O O O O O Hf Hf Hf Hf Hf O Hf Hf O O O O O O Hf O O Hf O O O Hf O O Hf O O O Yb O O O Yb O Yb O O O Yb O O Yb O Yb O Yb O Yb", "tags": "10101110010010010110101010010010010000111011101000000100111001110110001011212111111121122221121212111121122121122222111111212111111121111221111111111111111111111111", "positions_angstrom": [[3.699, 1.365, 10.353], [4.858, 1.587, 7.931], [4.902, 6.797, 9.838], [4.294, 5.002, 7.01], [0.884, 4.317, 13.477], [2.735, 0.629, 11.583], [0.73, 9.041, 15.321], [9.667, 4.363, 6.414], [8.791, 8.791, 8.557], [1.23, 5.056, 14.875], [9.619, 6.216, 8.077], [8.195, 3.984, 7.035], [3.386, 1.447, 12.852], [8.882, 0.385, 5.463], [7.023, 5.058, 6.679], [9.819, 2.85, 10.514], [2.601, 3.229, 6.198], [3.011, 9.595, 11.856], [7.205, 2.831, 11.085], [2.325, 1.642, 6.299], [0.624, 0.187, 15.663], [7.65, 1.052, 6.308], [3.799, 6.571, 13.299], [9.894, 7.629, 8.814], [6.909, 6.516, 12.521], [5.708, 5.776, 7.266], [1.197, 8.036, 6.538], [9.774, 4.232, 13.052], [0.794, 8.129, 8.135], [0.125, 5.529, 6.984], [5.622, 7.902, 10.789], [8.999, 10.402, 8.563], [2.305, 1.253, 7.902], [3.96, 5.814, 10.731], [0.942, 1.291, 5.556], [7.701, 0.554, 7.86], [5.988, 5.991, 8.854], [3.509, 1.893, 8.809], [9.948, 9.666, 19.408], [9.374, 6.7, 13.181], [3.467, 5.389, 12.226], [0.524, 9.231, 5.685], [6.624, 8.07, 12.074], [6.119, 8.524, 15.023], [1.197, 0.974, 11.157], [8.339, 3.732, 8.632], [6.357, 4.298, 17.391], [3.242, 3.494, 8.818], [4.696, 9.592, 7.375], [5.389, 7.23, 6.605], [7.774, 2.646, 6.256], [4.857, 0.524, 6.673], [4.173, 8.086, 7.282], [8.452, 5.082, 11.027], [3.883, 7.493, 8.776], [3.593, 0.827, 5.69], [8.392, 3.644, 10.268], [5.484, 4.399, 18.79], [8.45, 5.51, 12.631], [1.544, 5.079, 7.644], [6.196, 0.616, 5.775], [7.906, 8.956, 11.908], [1.915, 4.93, 12.313], [10.183, 7.534, 10.374], [0.556, 6.672, 5.917], [9.371, 0.314, 10.077], [10.02, 8.23, 15.944], [10.387, 0.167, 6.043], [2.803, 8.039, 6.422], [2.924, 4.26, 7.413], [10.112, 1.363, 11.079], [10.269, 0.291, 7.653], [4.624, 8.07, 15.48], [8.548, 0.938, 21.74], [6.141, 4.484, 22.714], [6.529, 9.871, 15.841], [1.866, 6.23, 23.69], [5.123, 6.25, 21.104], [3.685, 2.849, 15.4], [1.774, 2.746, 19.897], [9.938, 1.585, 16.687], [2.237, 1.634, 14.81], [8.752, 2.272, 15.342], [8.523, 8.095, 21.689], [9.552, 0.982, 23.468], [9.979, 2.558, 18.544], [8.387, 0.595, 17.76], [6.14, 0.984, 22.721], [8.338, 2.732, 23.815], [3.196, 7.982, 23.652], [7.029, 6.236, 22.095], [3.67, 0.129, 15.333], [6.126, 2.7, 17.158], [1.867, 9.728, 23.694], [4.081, 7.974, 21.802], [7.03, 2.733, 22.096], [4.728, 2.342, 18.844], [8.336, 6.226, 23.811], [5.531, 5.17, 16.306], [7.999, 8.081, 18.026], [2.237, 9.759, 18.253], [5.186, 8.373, 18.065], [9.553, 4.482, 23.455], [0.64, 7.774, 20.402], [6.797, 9.726, 18.046], [3.192, 0.98, 23.641], [0.115, 2.724, 22.752], [2.19, 8.506, 15.821], [7.03, 9.734, 22.099], [8.572, 4.416, 21.71], [2.621, 6.202, 21.871], [8.335, 9.728, 23.821], [0.114, 6.229, 22.755], [0.114, 9.728, 22.764], [6.139, 7.984, 22.722], [0.827, 4.477, 24.528], [4.093, 4.511, 21.834], [4.145, 0.939, 21.844], [8.343, 2.593, 13.473], [8.937, 4.453, 19.579], [1.632, 6.102, 19.783], [7.813, 6.164, 20.167], [9.552, 7.982, 23.464], [9.156, 7.786, 19.712], [3.194, 4.484, 23.64], [3.197, 7.686, 19.954], [5.046, 0.526, 17.795], [2.593, 9.731, 21.789], [1.136, 2.604, 16.297], [4.574, 4.27, 12.727], [3.686, 9.361, 16.991], [5.053, 9.708, 21.317], [0.826, 0.982, 24.537], [9.064, 1.018, 19.715], [7.331, 10.032, 19.985], [7.906, 4.768, 17.635], [9.993, 6.208, 18.657], [1.865, 2.729, 23.688], [0.825, 7.976, 24.536], [0.674, 1.094, 20.333], [1.438, 9.659, 20.005], [3.1, 4.562, 20.096], [5.145, 2.705, 21.04], [2.645, 2.76, 21.836], [2.423, 4.337, 16.461], [6.406, 1.906, 13.687], [5.772, 8.728, 13.392], [1.188, 2.725, 13.571], [8.767, 6.76, 16.575], [7.769, 2.724, 20.06], [5.722, 5.66, 14.201], [0.483, 4.363, 20.151], [9.407, 1.194, 12.524], [2.57, 5.949, 17.978], [5.262, 2.446, 12.006], [3.384, 1.206, 19.977], [7.495, 4.512, 13.641], [3.224, 8.591, 13.743], [2.959, 2.904, 18.193], [9.891, 8.404, 12.176], [7.108, 7.263, 15.245], [5.45, 1.42, 15.57], [0.945, 8.958, 13.694], [4.55, 6.421, 18.812]]}, "structure_after_r2SCAN": {"cell_angstrom": [10.5, 10.5, 30.0], "elements": "O O Si O Si Si Si O O O O Si O O O O O O O Si O Si O Si O Si Si O O Si O Si O O O O O Si O O Si O Si Si O O Si O O O O Si Si O O O Si O Si O O O O O O O O Si O Si Si O O O O O Hf O O Hf Hf Hf O O Hf O O O O O Hf O O Hf Hf Hf Hf O O O O O Hf O Hf O O O Hf O O O O O O O Hf Hf Hf Hf Hf O Hf Hf O O O O O O Hf O O Hf O O O Hf O O Hf O O O Yb O O O Yb O Yb O O O Yb O O Yb O Yb O Yb O Yb", "tags": "10101110010010010110101010010010010000111011101000000100111001110110001011212111111121122221121212111121122121122222111111212111111121111221111111111111111111111111", "positions_angstrom": [[3.735, 1.328, 10.316], [4.858, 1.587, 7.931], [4.897, 6.786, 9.805], [4.294, 5.002, 7.01], [0.872, 4.237, 13.318], [2.762, 0.541, 11.489], [0.753, 9.017, 15.182], [9.667, 4.363, 6.414], [8.791, 8.791, 8.557], [1.232, 4.985, 14.704], [9.619, 6.216, 8.077], [8.195, 3.984, 7.035], [3.413, 1.341, 12.765], [8.882, 0.385, 5.463], [7.023, 5.058, 6.679], [9.893, 2.847, 10.466], [2.601, 3.229, 6.198], [3.04, 9.503, 11.704], [7.306, 2.807, 11.097], [2.325, 1.642, 6.299], [0.635, 0.156, 15.486], [7.65, 1.052, 6.308], [3.756, 6.494, 13.202], [9.894, 7.629, 8.814], [6.891, 6.482, 12.404], [5.708, 5.776, 7.266], [1.197, 8.036, 6.538], [9.75, 4.197, 12.96], [0.794, 8.129, 8.135], [0.125, 5.529, 6.984], [5.615, 7.922, 10.701], [8.999, 10.402, 8.563], [2.305, 1.253, 7.902], [3.956, 5.784, 10.657], [0.942, 1.291, 5.556], [7.701, 0.554, 7.86], [5.988, 5.991, 8.854], [3.509, 1.893, 8.809], [9.905, 9.56, 19.233], [9.324, 6.688, 13.19], [3.428, 5.324, 12.115], [0.524, 9.231, 5.685], [6.619, 8.04, 11.967], [6.104, 8.447, 14.866], [1.24, 0.927, 11.061], [8.339, 3.732, 8.632], [6.373, 4.209, 17.157], [3.242, 3.494, 8.818], [4.696, 9.592, 7.375], [5.389, 7.23, 6.605], [7.774, 2.646, 6.256], [4.857, 0.524, 6.673], [4.173, 8.086, 7.282], [8.479, 5.09, 10.968], [3.883, 7.493, 8.776], [3.593, 0.827, 5.69], [8.463, 3.642, 10.242], [5.563, 4.274, 18.588], [8.428, 5.498, 12.573], [1.544, 5.079, 7.644], [6.196, 0.616, 5.775], [7.894, 8.943, 11.821], [1.877, 4.87, 12.143], [10.182, 7.51, 10.375], [0.556, 6.672, 5.917], [9.369, 0.317, 10.07], [10.007, 8.221, 15.736], [10.387, 0.167, 6.043], [2.803, 8.039, 6.422], [2.924, 4.26, 7.413], [10.166, 1.352, 11.036], [10.269, 0.291, 7.653], [4.613, 7.994, 15.331], [8.589, 0.828, 21.422], [6.183, 4.373, 22.375], [6.555, 9.804, 15.62], [1.908, 6.119, 23.352], [5.173, 6.138, 20.793], [3.706, 2.739, 15.189], [1.876, 2.662, 19.617], [9.924, 1.572, 16.435], [2.232, 1.548, 14.638], [8.722, 2.28, 15.151], [8.556, 7.989, 21.363], [9.593, 0.87, 23.13], [9.853, 2.553, 18.241], [8.455, 0.465, 17.471], [6.181, 0.872, 22.382], [8.379, 2.62, 23.476], [3.238, 7.871, 23.313], [7.071, 6.125, 21.757], [3.645, 0.028, 15.164], [6.139, 2.626, 16.875], [1.908, 9.616, 23.355], [4.124, 7.855, 21.467], [7.071, 2.622, 21.757], [4.791, 2.242, 18.583], [8.377, 6.115, 23.472], [5.448, 5.136, 16.182], [8.05, 7.982, 17.738], [2.227, 9.706, 18.052], [5.243, 8.296, 17.841], [9.595, 4.371, 23.117], [0.676, 7.655, 20.063], [6.853, 9.61, 17.776], [3.234, 0.869, 23.303], [0.156, 2.613, 22.413], [2.189, 8.439, 15.685], [7.071, 9.623, 21.76], [8.638, 4.294, 21.367], [2.668, 6.094, 21.551], [8.376, 9.617, 23.482], [0.156, 6.118, 22.416], [0.155, 9.616, 22.425], [6.18, 7.872, 22.384], [0.868, 4.366, 24.189], [4.153, 4.406, 21.517], [4.202, 0.823, 21.537], [8.293, 2.569, 13.291], [9.011, 4.328, 19.24], [1.702, 6.004, 19.476], [7.854, 6.058, 19.86], [9.593, 7.871, 23.125], [9.196, 7.638, 19.394], [3.236, 4.372, 23.301], [3.266, 7.535, 19.631], [5.081, 0.43, 17.544], [2.618, 9.622, 21.461], [1.148, 2.564, 16.094], [4.535, 4.199, 12.608], [3.699, 9.288, 16.838], [5.081, 9.592, 21.015], [0.868, 0.871, 24.199], [9.062, 0.936, 19.404], [7.312, 9.992, 19.689], [7.918, 4.695, 17.329], [10.017, 6.069, 18.328], [1.907, 2.618, 23.35], [0.867, 7.865, 24.197], [0.674, 1.054, 19.946], [1.38, 9.586, 19.759], [3.166, 4.462, 19.791], [5.183, 2.594, 20.756], [2.696, 2.655, 21.525], [2.505, 4.246, 16.219], [6.394, 1.839, 13.514], [5.732, 8.67, 13.256], [1.22, 2.656, 13.384], [8.824, 6.655, 16.241], [7.751, 2.608, 19.765], [5.673, 5.616, 14.069], [0.56, 4.254, 19.816], [9.47, 1.175, 12.484], [2.621, 5.851, 17.69], [5.256, 2.396, 11.871], [3.439, 1.13, 19.691], [7.466, 4.493, 13.565], [3.226, 8.534, 13.613], [3.037, 2.814, 17.916], [9.865, 8.404, 12.146], [7.076, 7.178, 15.074], [5.427, 1.318, 15.347], [0.996, 8.949, 13.556], [4.613, 6.291, 18.488]]}, "run_times": ["melt and quench of 2 cells with the learned potential PET-MAD, 64 runs (164 atoms): 2,050 to 5,884 s each on 4 vCPUs (AMD EPYC, Intel Xeon).", "r²SCAN relaxation in VASP, 128 runs (164 atoms): 921 to 14,231 s each on 16 vCPUs (AMD EPYC, Intel Xeon).", "HSE06 single point in VASP, 4 runs (164 atoms): 1,206 to 1,840 s each on 16 vCPUs (AMD EPYC)."]}